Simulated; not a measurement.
{"formula": "TlWSbO6", "space_group": "Ima2", "property": "Bader charges", "method": {"name": "r²SCAN, with Bader's analysis of the density", "program": "our DFT code", "known_error": "In our tests on over 100 crystals, our DFT code's and VASP's mean charges of an element differed by 0.01 e in the median, and by about 0.3 e at most, in perchlorates, where our DFT code's match a calculation with all the electrons."}, "notes": ["Sites are numbered by element in the order of the structure's list, and are given only where an element's atoms differ by 0.05 e or more.", "A Bader charge is not an oxidation state: in a salt it's usually smaller, and in an alloy it also counts how the atoms share the space.", "Our own script averages the atoms' charges, and gives any maximum of the density on a bond between two like atoms of a non-metal or metalloid to those atoms.", "The values leave out spin–orbit coupling.", "The remaining notes are on the crystal's structure and ground state.", "In a wide-gap oxide of Ti, V, Nb, Ta, Mo or W, the gap in r²SCAN is typically 0 to 15% below the measured edge of absorption, by our tests."], "structure": {"cell": {"a": 7.205, "b": 10.137, "c": 7.501}, "sites": [["Tl", "4b", 0.25, 0.1474, 0], ["W", "4b", 0.25, 0.7382, 0.1857], ["Sb", "4a", 0, 0, 0.4045], ["O", "4b", 0.25, 0.0767, 0.397], ["O", "4b", 0.25, 0.6831, 0.4088], ["O", "8c", 0.0643, 0.6289, 0.716], ["O", "8c", 0.0637, 0.6279, 0.0922]], "relaxed_in": "r²SCAN", "starting_structure": "a calculated one from the Materials Project"}, "values": {"mean_charges_e": {"Tl": 0.86, "W": 3.16, "Sb": 3.16, "O": -1.2}, "charges_of_unlike_sites_e": {"O1": -1.28, "O2": -1.07, "O3": -1.22, "O4": -1.2}, "mean_basin_volumes_Å3": {"Tl": 33.0, "W": 8.8, "Sb": 8.7, "O": 14.4}}, "ground_state": {"method": "r²SCAN", "program": "our DFT code", "energy_above_hull_meV_per_atom": 0, "magnetic_order": "none"}, "run_times": {"this_property": ["Our DFT code, r²SCAN single point with Bader charges (18 atoms, 5×5×5 k-mesh): 80 s on 4 vCPUs (Intel Xeon)."]}}